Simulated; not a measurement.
{"formula": "Ga2SeS2", "space_group": "I4_1md", "property": "surface energy and band edges", "of": {"face": "(2 1 1)", "terminations": ["half a plane of S, with Se at 0.40 Å beneath it as cut", "half a plane of S, with Se at 0.31 Å beneath it as cut"]}, "method": {"name": "r²SCAN+rVV10 on a slab", "program": "dft"}, "notes": ["The cut leaves half of one plane on each side, and a face that ends in a whole plane can have very different values.", "The cut breaks 4.2 Ga–S (2.28 to 2.34 Å) and 2.4 Ga–Se (2.35 Å) bonds per nm², for the two new faces together.", "The slab's two sides differ, so its energy and stress are their means, and any pair of numbers is in the order of the terminations.", "The slab is bare and stoichiometric. A learned potential (PET-OMat) chose its cut.", "The remaining notes are on the crystal's structure and ground state.", "The gap in r²SCAN+rVV10 is typically 20 to 30% too narrow, by our tests."], "caution": "Some of these results are doubtful; see the notes after them.", "values": {"mean_surface_energy_J_per_m2": null, "ionisation_energy_eV": null, "electron_affinity_eV": null}, "structure": {"cell": {"a": 6.854, "c": 10.354}, "sites": [["Ga", "8b", 0, 0.2292, 0], ["Se", "4a", 0, 0, 0.6108], ["S", "8b", 0, 0.252, 0.2198]], "relaxed_in": "r²SCAN+rVV10", "starting_structure": "a calculated one from the Open Quantum Materials Database", "slab": {"atoms": 120, "thickness_A": 17.6, "surface_cell": {"a": 12.01, "b": 14.18, "gamma": 76.3}}}, "ground_state": {"method": "r²SCAN+rVV10", "program": "dft", "energy_above_hull_meV_per_atom": 9, "magnetic_order": "none"}, "notes_on_the_results": {"notes": ["As cut, the slab has an electric field inside, from a polar cut or from charge that passes between its sides, and it wasn't relaxed. Another termination of this face needn't have one. Such a field tilts a slab's levels, and makes its energy depend on its thickness. So its figures are unreliable, and none is given as a value."], "on_the_method": {"known_error": "None applies, since it gives no value."}}, "run_times": {"this_property": ["The learned potential PET-OMat, first guess at the structure, which DFT may not use (10 atoms): 8 s on 4 vCPUs (AMD EPYC).", "The learned potential PET-OMat, screening and relaxations of candidate slabs, 5 runs (at most 128 atoms): from 1.7 min (1 face) to 6.3 min (12 faces) on 16 vCPUs, summing to 15 min.", "r²SCAN+rVV10 relaxation in a fixed cell, 2 runs (9 k-points, cell with vacuum): 28 s (30 atoms, 6 steps) and 55 s (50 atoms, 7 steps) on 16 vCPUs (AMD EPYC).", "r²SCAN+rVV10 single point, 23 runs: from 13 s (20 atoms, 36 k-points) to 11 min (120 atoms, 20 k-points, cell with vacuum) on 16 vCPUs, summing to 55 min.", "r²SCAN+rVV10 single point, 7 runs: from 12 s (10 atoms, 48 k-points) to 85 s (30 atoms, 4 k-points, cell with vacuum) on 4 vCPUs, summing to 4.0 min.", "r²SCAN+rVV10 single point with band energies (50 atoms, 9 k-points, bands at 20 k-points, cell with vacuum): 81 s on 16 vCPUs (Intel Xeon).", "r²SCAN+rVV10 single point with band energies, 2 runs (10 atoms, bands at 1 k-point): 19 s (3×3×3 k-mesh) and 24 s (75 k-points) on 4 vCPUs (Intel Xeon).", "HSE06 single point with band energies (10 atoms, 75 k-points, bands at 1 k-point): 20 s on 16 vCPUs (AMD EPYC).", "HSE06 single point (30 atoms, 4 k-points, cell with vacuum): 28 s on 16 vCPUs (AMD EPYC).", "Together these used 20 vCPU-hours.", "These runs were for 8 cuts of its faces together."]}}